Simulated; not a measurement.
{"formula": "Ba2Zn3Al5", "space_group": "Ibam", "property": "relaxed structure and formation energy", "method": {"name": "r²SCAN", "program": "dft", "known_error": "On alloys and other crystals with few anions or none in our tests, it missed measured formation enthalpies by 0.05 eV per atom and volumes by 1.5% on average. Its competing phases and elements may have used any of our builds. Put on one zero, their energies agreed within 0.13 meV per atom in nine of ten, but about one magnetic run in fifty ended in another state."}, "notes": ["A learned potential took the relaxation's first steps, and DFT finished it. No distortion of lower symmetry was looked for, except any that an order of spins or orbitals brings, so the crystal may be unstable against one.", "The hull is built from a list of measured and predicted phases of these elements, in the same method. Most of those were relaxed by a learned potential and then loosely by DFT, which in a few left the potential's cell as it was.", "The states at the Fermi level are averaged over about 0.1 eV.", "A label such as Zn1 counts that element's sites, in the structure's order.", "The formation energy is relative to bcc Ba, hcp Zn and fcc Al.", "Our list of phases has no other structure of this formula, so none was compared."], "values": {"formation_energy_eV_per_atom": -0.274, "energy_above_hull_meV_per_atom": 14, "cohesive_energy_eV_per_atom": 2.92, "band_gap_eV": 0.0, "states_at_fermi_level_per_eV_per_atom": 0.39, "unenhanced_sommerfeld_coefficient_mJ_per_K2_per_mol_of_atoms": 0.92, "density_g_per_cm3": 4.44, "volume_Å3_per_atom": 22.63, "magnetic_order": "none", "dimensions_of_bonding": 3, "is_polar": false, "nearest_neighbours_Å": {"Zn–Al": 2.66, "Ba–Zn": 3.39}, "neighbours": {"Ba": "6 Zn (1 at 3.39, 3 at 3.44 and 2 at 3.58 Å) and 10 Al at 3.44 to 3.65 Å", "Zn1": "6 Al (4 at 2.66 and 2 at 3.28 Å), 2 Zn at 3.16 Å and 4 Ba at 3.58 Å [distorted cuboctahedron]", "Zn2": "5 Al (4 at 2.67 and 1 at 2.72 Å) and 4 Ba (1 at 3.39 and 3 at 3.44 Å)", "Al1": "4 Zn at 2.67 Å, 4 Al (2 at 3.03 and 2 at 3.16 Å) and 4 Ba at 3.65 Å [distorted cuboctahedron]", "Al2": "3 Zn (2 at 2.67 and 1 at 3.28 Å), 5 Al (2 at 2.72, 1 at 3.03 and 2 at 3.16 Å) and 4 Ba (2 at 3.60 and 2 at 3.63 Å) [distorted cuboctahedron]", "Al3": "3 Zn (2 at 2.66 and 1 at 2.72 Å), 2 Al at 2.72 Å and 4 Ba (2 at 3.44, 1 at 3.45 and 1 at 3.46 Å)"}, "lowest_mixture_of_other_formulas": [{"formula": "BaZnAl3", "space_group": "I4mm", "share_of_atoms": 0.777, "formation_energy_eV_per_atom": -0.29, "structure_is_by_analogy": true}, {"formula": "Ba2Zn9Al", "space_group": "C2", "share_of_atoms": 0.193, "formation_energy_eV_per_atom": -0.272, "structure_is_from": "our own calculations"}, {"formula": "Ba7Al10", "space_group": "R-3m", "share_of_atoms": 0.03, "formation_energy_eV_per_atom": -0.299, "structure_is_from": "the Materials Project"}], "energy_above_that_mixture_meV_per_atom": 14}, "structure": {"cell": {"a": 11.355, "b": 12.629, "c": 6.314}, "sites": [["Ba", "8j", 0.2457, 0.1255, 0], ["Zn", "4a", 0, 0, 0.25], ["Zn", "8j", 0.1345, 0.3793, 0], ["Al", "4b", 0.5, 0, 0.25], ["Al", "8g", 0, 0.2597, 0.25], ["Al", "8j", 0.1264, 0.8744, 0]], "relaxed_in": "r²SCAN", "before_relaxation": {"source": "a calculated one from the Alexandria database", "space_group": "Ibam", "cell": {"a": 11.356, "b": 12.737, "c": 6.358}, "sites": [["Ba", "8j", 0.2449, 0.1255, 0], ["Zn", "4a", 0, 0, 0.25], ["Zn", "8j", 0.135, 0.3792, 0], ["Al", "4b", 0.5, 0, 0.25], ["Al", "8g", 0, 0.2595, 0.25], ["Al", "8j", 0.1261, 0.8734, 0]]}}, "notes_on_the_results": {"notes": ["The relaxed crystal is itself among the listed phases, one from Alexandria.", "No lower state came from starting with parallel spins."]}, "run_times": {"relaxation_and_ground_state": ["The learned potential PET-MAD, first guess at the structure, which DFT may not use (20 atoms): 12 s on 4 vCPUs (AMD EPYC).", "r²SCAN single point, 2 runs (20 atoms): 12 s (81 k-points, light settings) and 21 s (24 k-points, spin-polarised) on 4 vCPUs (AMD EPYC).", "r²SCAN single point, 3 runs (20 atoms): from 11 s (81 k-points, spin-polarised, light settings) to 15 s (256 k-points) on 16 vCPUs (AMD EPYC), summing to 39 s.", "r²SCAN relaxation (20 atoms, 96 k-points, 5 steps): 17 s on 16 vCPUs (AMD EPYC).", "r²SCAN single point with band energies (20 atoms, 144 k-points, bands at 117 k-points): 21 s on 16 vCPUs (AMD EPYC).", "Together these used 24 vCPU-minutes."]}}